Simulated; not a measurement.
{"material": "amorphous Sb₃₄P₁₄Te₅₂", "nominal_atomic_percent": {"P": 14.0, "Sb": 34.0, "Te": 52.0}, "how_its_cells_were_made": "A learned potential (a NEP) cooled 6 melts of about 100 atoms (starting temperature 1200 K) at 0.7 to 6.3 K/ps, under 0.3 GPa, and another, PET-MAD, annealed them. VASP, in r²SCAN+rVV10 without spin, then relaxed each glass's atoms and volume at 0 K. The melts were cooled under a load, which was chosen to bring six trial glasses near their measured densities. So fast a quench leaves more disorder than a real glass has, and the composition may really crystallise or unmix.", "cell": "Number 6 of 6. One cell's values scatter about the glass's.", "atoms_in_the_cell": {"P": 14, "Sb": 34, "Te": 52}, "structure": {"method": "A learned potential's quench, last relaxed in r²SCAN+rVV10 by our DFT code.", "cubic_cell_side_angstrom": 14.949, "positions_angstrom": {"P": [[12.28, 1.21, 7.14], [5.43, 10.84, 6.86], [5.47, 10.63, 9.08], [12.01, 1.15, 9.34], [11.8, 12.88, 9.46], [10.04, 14.25, 7.21], [13.24, 14.22, 6.59], [6.35, 8.88, 6.4], [10.34, 14.6, 9.4], [4.95, 7.48, 7.37], [3.24, 11.0, 9.04], [5.3, 8.4, 9.33], [11.69, 12.74, 7.23], [3.21, 10.74, 6.83]], "Sb": [[0.96, 5.22, 4.26], [14.03, 2.08, 12.41], [7.73, 14.41, 0.79], [4.13, 2.47, 6.34], [6.95, 1.49, 11.07], [2.72, 8.26, 6.34], [11.81, 14.29, 14.21], [3.06, 13.36, 5.5], [3.9, 14.08, 11.73], [4.13, 12.1, 3.0], [7.21, 11.9, 13.28], [7.81, 1.72, 8.24], [7.45, 4.93, 5.37], [5.24, 5.14, 1.57], [10.19, 3.52, 13.72], [10.54, 10.65, 0.39], [0.71, 5.2, 10.7], [14.5, 2.53, 7.03], [8.03, 12.66, 7.16], [13.72, 8.62, 2.91], [7.76, 7.66, 14.51], [14.56, 14.21, 2.62], [2.64, 8.8, 0.94], [13.29, 10.4, 11.08], [14.23, 13.83, 9.57], [3.0, 8.32, 10.55], [9.85, 8.73, 11.33], [10.75, 3.42, 9.3], [11.65, 9.33, 7.48], [4.01, 1.1, 1.99], [3.0, 2.99, 13.58], [1.56, 10.79, 13.98], [9.59, 8.31, 3.8], [11.86, 5.24, 5.19]], "Te": [[0.41, 7.04, 1.19], [7.77, 4.81, 12.5], [8.66, 6.27, 10.34], [7.98, 5.82, 1.95], [1.45, 0.61, 13.39], [6.43, 4.16, 8.0], [10.08, 11.9, 12.77], [10.72, 2.48, 2.48], [8.55, 12.05, 4.37], [9.95, 7.17, 6.5], [7.05, 9.36, 12.01], [0.18, 4.49, 13.44], [5.36, 1.45, 14.39], [12.94, 4.75, 7.98], [10.3, 13.46, 1.6], [2.24, 3.24, 1.45], [9.3, 10.36, 8.7], [4.18, 6.59, 3.79], [5.74, 8.86, 3.92], [6.71, 13.56, 10.78], [12.2, 14.38, 4.31], [9.88, 0.93, 12.67], [11.96, 4.45, 11.64], [14.62, 11.14, 8.67], [2.68, 13.65, 1.14], [6.47, 14.05, 3.36], [11.19, 10.58, 4.17], [12.44, 7.79, 9.74], [0.44, 12.36, 4.82], [14.4, 13.05, 12.26], [13.7, 12.15, 0.95], [10.64, 7.74, 13.98], [0.7, 2.44, 9.96], [8.26, 2.28, 1.23], [1.04, 7.86, 8.52], [14.21, 7.28, 5.45], [5.85, 2.95, 4.11], [2.87, 13.5, 9.13], [11.55, 6.72, 2.41], [2.16, 1.02, 4.71], [4.21, 1.88, 10.54], [4.46, 7.08, 14.46], [4.02, 11.07, 12.58], [1.65, 10.26, 3.39], [5.98, 14.87, 7.08], [13.89, 3.18, 4.16], [12.85, 1.73, 0.52], [3.47, 5.52, 10.82], [2.21, 4.68, 6.77], [7.82, 10.16, 1.1], [9.66, 3.15, 5.39], [0.12, 8.76, 12.57]]}}, "density": {"method": "The volume that VASP's r²SCAN+rVV10 gave after the learned potential's quench.", "known_error": "It was about 4% under the measured density in 32 chalcogenide glasses and films.", "g_per_cm3": 5.57}, "thermal_conductivity": {"method": "Calculated by the harmonic theory of Allen and Feldman, in r²SCAN+rVV10 without spin, by our plane-wave PAW DFT code. That relaxed the cell's atoms again at its volume, to 0.003 eV/Å, and found its force constants by perturbation theory, at 300 eV and Γ. They were interpolated to 4×4×4 wavevectors, with the long-ranged forces of the Born charges. A mode's diffusivity sums its couplings to the others by the heat flux, and we gave that sum's delta function a Gaussian's standard deviation of 0.3 meV, which is four spacings of the lower half of the modes. The modes have Bose–Einstein statistics, and the structure is frozen at every temperature. Anharmonicity, the long free paths of sound waves, any electrons' heat and a film's interfaces are left out.", "known_error": "It usually reads low, and it failed its check on changes. For about 35 chalcogenide glasses and films at room temperature, it gave a median of about 0.75 of the measured value, and 0.6 to 1.15 for eight in ten. Most bulk selenides read about 0.7, as did Ge₂Sb₂Te₅, the best-measured film, while one laboratory's films and two Te-rich glasses mostly read high. It followed the changes among bulk Ge–Ga–Se glasses, but among like tellurides it did worse than assuming none. Other temperatures are unchecked, and many such glasses soften or crystallise below 600 K.", "at_300_k_w_per_m_k": 0.168, "along_x_y_and_z_at_300_k_w_per_m_k": [0.172, 0.17, 0.163], "by_temperature_w_per_m_k": {"100 K": 0.156, "150 K": 0.163, "200 K": 0.166, "250 K": 0.167, "300 K": 0.168, "400 K": 0.169, "500 K": 0.169, "600 K": 0.169}}, "dielectric_response": {"method": "Perturbation theory in r²SCAN+rVV10 by our DFT code, on one shifted k-point, with the ions' part from the harmonic modes at Γ. One soft mode can dominate that part in a cell.", "known_error": "These weren't checked against measurements, and defect levels in a quenched cell's gap can inflate them. In 99 chalcogenide cells the electronic constant was a median 6% above that of a method in VASP, and the static one 9%. In this cell, the program warned that the k-points may be too few for this response.", "electronic_dielectric_constant": 19.9, "static_dielectric_constant": 53.4, "mean_born_charges_e": {"P": -0.49, "Sb": 3.4, "Te": -2.09}}, "notes_on_the_results": {"remarks": ["3 of the 6 melts showed Bragg peaks at first, and ended amorphous only when cooled again, faster."]}, "run_times": ["r²SCAN+rVV10 relaxation, perturbation theory with a field and Allen–Feldman sums in our DFT code (100 atoms): 2,546 s on 16 vCPUs (AMD EPYC)."]}